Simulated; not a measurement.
{"formula": "Ag3HfF7", "space_group": "Cm", "property": "point defect", "of": {"defect": "O on F's site", "site": ["F", "4b", 0.364, 0.1878, 0.8619]}, "method": {"name": "HSE06 supercell at one k-point, with the atoms held where r²SCAN left them after a search in PBEsol, and corrected for its size", "program": "VASP 6.6.1, with our DFT code for the band gap and the permittivities, and pydefect 0.10.1 for the correction"}, "notes": ["Each charge's spin was chosen at a k-point that splits degenerate levels, and in PBEsol unless another came close there, so a higher one may be the true one. Only the nearest neighbours are listed, so longer bonds may be left out.", "The remaining notes are on the crystal's structure and ground state.", "r²SCAN puts Cu's and Ag's filled d levels too high, so such a compound's gap is typically 1 to 2 eV too narrow, and can close."], "caution": "Some of these results are doubtful; see the notes after them.", "structure": {"cell": {"a": 7.723, "b": 7.587, "c": 6.26, "beta": 119.99}, "sites": [["Ag", "2a", 0, 0, 0], ["Ag", "4b", 0.0086, 0.2142, 0.6043], ["Hf", "2a", 0.5547, 0, 0.1056], ["F", "2a", 0.3402, 0, 0.2049], ["F", "2a", 0.6288, 0, 0.8291], ["F", "2a", 0.8664, 0, 0.2779], ["F", "4b", 0.1432, 0.2883, 0.3343], ["F", "4b", 0.364, 0.1878, 0.8619]], "relaxed_in": "r²SCAN", "starting_structure": "a calculated one from the Alexandria database"}, "values": {"host_band_gap_eV": 3.49, "stable_charges": [1, 0, -1], "transition_levels": [{"charges": "+1/0", "above_valence_band_eV": 0.73, "below_conduction_band_eV": 2.76}, {"charges": "0/-1", "above_valence_band_eV": 1.65, "below_conduction_band_eV": 1.85}]}, "ground_state": {"method": "r²SCAN", "program": "our DFT code", "energy_above_hull_meV_per_atom": 14, "magnetic_order": "none"}, "notes_on_the_results": {"notes": ["Charges from +1 to −1 were calculated, in a supercell of 55 atoms whose images lie 9.6 Å apart. There, at one mean-value k-point, away from Γ, VASP relaxed twelve defect structures with PBEsol, and then, with r²SCAN, the best at each charge that the defect held. A relaxation stops, often at its first step in the second functional, once it is predicted to gain under 4 meV more in the first or 8 meV in the second, and that gain is counted. One that runs out of steps may have up to 50 meV left. The size correction (after Kumagai and Oba) uses a static permittivity of 7 to 35 by axis. Of three sites it is on the one that is lowest at a charge of −1, by 0.20 and 0.36 eV in PBEsol. Its other charges were started only there, and on another site its levels may differ. Of the five sites that F has, only three were calculated.", "VASP then ran HSE06 on three of the defect's structures and on the perfect cell, with the atoms held. Those are the states that were stable in r²SCAN or might become so, and the hybrid hasn't tested any other charge. The valence-band top is the perfect cell's highest level, moved by r²SCAN's step from its k-point to the true top, and the gap of 3.5 eV is HSE06's by our DFT code. These values leave out spin–orbit coupling, which narrows the ground state's gap by 0.09 eV.", "As the Fermi level rises through the gap, the defect's charge goes from +1 to 0, then −1. (+1/0) lies 0.73 eV above the valence-band top and 2.76 eV below the conduction-band bottom. (0/−1) lies 1.65 eV above the valence-band top and 1.85 eV below the conduction-band bottom.", "Counting from the valence-band top, the study from r²SCAN's energies, in the same gap, has (+1/0) at 1.09 eV; (0/−1) at 1.79 eV.", "At a charge of −1, it has 1 Hf at 1.97 Å and 3 Ag at 2.20 to 2.30 Å, where F had 1 Hf at 2.07 Å and 2 Ag at 2.40 to 2.49 Å. At a charge of 0, with one unpaired electron and 80% of the atoms' spin on one O and one Ag, it has 3 Ag at 2.10 to 2.28 Å and 1 Hf at 2.12 Å, where F had 1 Hf at 2.07 Å and 2 Ag at 2.40 to 2.49 Å, and lies 0.3 Å off the site. At a charge of +1, with two unpaired electrons and 74% of the atoms' spin on one O and two Ag, it has 3 Ag at 2.10 to 2.22 Å and 1 Hf at 2.28 Å, where F had 1 Hf at 2.07 Å and 2 Ag at 2.40 to 2.49 Å, and lies 0.4 Å off the site.", "In the study in r²SCAN, the last hole at a charge of +1 is bound hardly more deeply, if at all, than one that traps itself in the perfect crystal, which gains 1.54 eV with its self-interaction avoided. So it may belong or pass to the host, and that charge may not be stable. HSE06 often makes so wide a gap too narrow, by a few tenths of an eV or, in the widest, by over 2 eV, so levels may lie further from one edge or both than is given, and one just inside the true gap may be missed."], "on_the_method": {"known_error": "Only two deep acceptors' levels were checked, which were 0.06 and 0.13 eV deeper than measured."}}, "run_times": {"this_property": ["Our DFT code, r²SCAN single point (11 atoms, 60 k-points): 12 s on 4 vCPUs (AMD EPYC).", "Our DFT code, HSE06 single point with band energies (11 atoms, 60 k-points, bands at 3 k-points): 76 s on 16 vCPUs (AMD EPYC).", "Our DFT code, r²SCAN single point with band energies (11 atoms, 128 k-points, bands at 4 k-points): 19 s on 4 vCPUs (AMD EPYC).", "Our DFT code, r²SCAN DFPT Γ-point phonons, permittivity and Born charges with their ground state (11 atoms, 100 k-points, further k-points of its own for the field's response): 63 s on 16 vCPUs (AMD EPYC).", "pydefect, finite-size charge corrections, 13 runs: 2 to 3 s each on 4 vCPUs (AMD EPYC), summing to 29 s.", "Its runs, timed or not, include those on the perfect crystal, and the semilocal search for the defect's structures."]}}